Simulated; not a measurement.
{"formula": "Sc2OSe2", "space_group": "C2/m", "property": "electric field gradients and quadrupole couplings", "method": {"name": "r²SCAN", "program": "dft", "known_error": "In our tests on 74 crystals, 83 quadrupole couplings of various elements lay typically 10% from the measured ones, and within 25% four times in five, though small ones can be far off."}, "notes": ["The gradients are for atoms at rest. Vzz is the tensor's principal value of largest size. A coupling is the size of eQVzz/h, for the isotope's tabulated quadrupole moment Q (Stone, IAEA, INDC(NDS)-0833, 2021). A site's number counts its element's sites in the structure's order.", "The remaining notes are on the crystal's structure and ground state.", "The gap in r²SCAN is typically 20 to 30% too narrow, by our tests."], "caution": "Some of these results are doubtful; see the notes after them.", "values": {"sites": {"Sc1": {"Vzz_1e21_V_per_m2": -3.83, "asymmetry": 0.68, "Vzz_axis": "at 16° to its shortest bond (to O)", "isotope": "45Sc", "quadrupole_coupling_size_MHz": 20.4, "highest_NQR_line_MHz": 4.15}, "Sc2": {"Vzz_1e21_V_per_m2": -4.74, "asymmetry": 0.37, "Vzz_axis": "towards a neighbouring O", "isotope": "45Sc", "quadrupole_coupling_size_MHz": 25.2, "highest_NQR_line_MHz": 5.33}, "O": {"Vzz_1e21_V_per_m2": 0.66, "asymmetry": 0.14, "isotope": "17O", "quadrupole_coupling_size_MHz": 0.411, "highest_NQR_line_MHz": 0.123}, "Se1": {"Vzz_1e21_V_per_m2": -7.89, "asymmetry": 0.17}, "Se2": {"Vzz_1e21_V_per_m2": -6.11, "asymmetry": 0.91}}}, "structure": {"cell": {"a": 11.836, "b": 5.41, "c": 7.361, "beta": 120.63}, "sites": [["Sc", "4i", 0.0246, 0, 0.3163], ["Sc", "4i", 0.3079, 0, 0.8802], ["O", "4i", 0.1269, 0, 0.6318], ["Se", "4i", 0.1805, 0, 0.1093], ["Se", "4i", 0.4601, 0, 0.7164]], "relaxed_in": "r²SCAN", "starting_structure": "a calculated one from the Alexandria database"}, "ground_state": {"method": "r²SCAN", "program": "dft", "energy_above_hull_meV_per_atom": 44, "magnetic_order": "none"}, "notes_on_the_results": {"notes": ["Where the asymmetry is near 1, Vzz's sign and axis say little."]}, "run_times": {"this_property": ["r²SCAN single point with electric field gradients (10 atoms, 192 k-points): 15 s on 4 vCPUs (AMD EPYC)."]}}